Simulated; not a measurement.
{"formula": "YPdAuZn", "space_group": "R3m", "property": "orbital make-up of the electronic states", "method": {"name": "r²SCAN, with Löwdin's projections of the states", "program": "our DFT code", "known_error": "In our tests on 61 crystals, our DFT code and VASP agreed within 0.05 eV on a centre and 1 point on a share nine times in ten, but another choice of orbitals often changes a share by 10 to 60% of itself, and typically moves a centre by 0.1 eV, or by 0.3 for an early metal's d and 0.7 for a metal's p."}, "notes": ["Our DFT code projects the states on free atoms' orbitals, made orthogonal by Löwdin's method, and our own script averages over energy, so counts and shares are approximate.", "A shell's centre is the mean energy of the middle 80% of its filled states, over all its element's atoms, and its marks are the means around their 10% and 90% points. Its count includes its share of the bonds, so a formally empty shell has one too.", "In our tests against measurement (in arXiv:1505.05245 and arXiv:2007.11150), r²SCAN put the d states of Zn and Cd 1.6 to 3.2 eV too high.", "Energies are from the Fermi level, and states are counted down to −12 eV, or −17 for Y 4d and Zn 3d. A shell may have gaps between its marks, so its centre is a mean and needn't be a level. Weight in a distant band can pull a mark far out, and the centre too.", "Densities of states are of both spins, and are converged to about 5%, except beside narrow peaks and in dips. Those at the Fermi level are averaged over about 0.1 eV, so beside a steep edge they take in its tail.", "The d shell of Y is wide enough to take in part of the neighbours' states, so its weight in the filled states and at the Fermi level can be too high.", "These states are calculated without spin–orbit coupling, which would split Au 5d."], "caution": "Some of these results are doubtful; see the notes after them.", "structure": {"cell": {"a": 4.444, "c": 13.562}, "sites": [["Y", "3a", 0, 0, 0], ["Pd", "3a", 0, 0, 0.2161], ["Au", "3a", 0, 0, 0.7814], ["Zn", "3a", 0, 0, 0.5134]], "relaxed_in": "r²SCAN", "starting_structure": "a calculated one from the Alexandria database"}, "values": {"filled_shells": {"Y 4d": {"electrons_per_atom": 2.2, "centre_eV": -2.74, "lower_mark_eV": -6.1, "upper_mark_eV": -0.3}, "Pd 4d": {"electrons_per_atom": 9.5, "centre_eV": -3.2, "lower_mark_eV": -5.0, "upper_mark_eV": -2.3}, "Au 5d": {"electrons_per_atom": 9.6, "centre_eV": -5.19, "lower_mark_eV": -6.2, "upper_mark_eV": -3.6}, "Zn 3d": {"electrons_per_atom": 10.0, "centre_eV": -7.51, "lower_mark_eV": -7.7, "upper_mark_eV": -6.7}}, "states_at_the_fermi_level_per_eV_per_atom": 0.5, "mean_states_per_eV_per_atom_in_ranges_from_the_fermi_level": {"−1.5 to 0 eV": 0.37, "−0.3 to 0 eV": 0.4, "0 to 0.3 eV": 0.54, "0 to 1.5 eV": 0.5}, "shares_at_the_fermi_level_percent": {"Y 4d": 42, "Pd 4d": 7, "Au 5d": 3, "the rest": 47}, "states_at_the_fermi_level_per_eV_per_atom_of_its_element": {"Y 4d": 0.85, "Pd 4d": 0.14, "Au 5d": 0.059, "Zn 3d": 0.008}}, "ground_state": {"method": "r²SCAN", "program": "our DFT code", "energy_above_hull_meV_per_atom": 70, "magnetic_order": "none"}, "notes_on_the_results": {"notes": ["Within 1.5 eV of the Fermi level the density of states, per eV and atom and averaged over about 0.1 eV, is highest (0.57) at +1.25 eV. Within 1.5 eV of the Fermi level it is lowest (0.34) at −0.65 eV.", "The rest of the states lies in shells that aren't named, such as most elements' outer s, or in no orbital, as between the atoms. At the Fermi level it is so large that the named shells are a poor description. Most metals' empty p shells aren't projected on, so their neighbours' counts and shares take in part of that weight."]}, "run_times": {"this_property": ["Our DFT code, r²SCAN single point with density of states (4 atoms, 10×10×10 k-mesh, 18×18×18 k-mesh for the density of states): 54 s on 4 vCPUs (AMD EPYC)."]}}